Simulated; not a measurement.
{"material": "amorphous SiO₂/largely crystalline HfO₂ with an oxide layer of 50% B and 50% Mg", "family": "dipole layers between amorphous silica and largely crystalline hafnia", "design": {"dopant": "Mg", "codopant": "B", "share": 50}, "added_cations_1e14_per_cm2": {"B": 3.63, "Mg": 3.63}, "method": "Learned potentials made this structure. NEP89 quenched the two films, and PET-MAD relaxed them, and then, with every mass set to 25 u, melted the middle of the stack at 5000 K, held it at 3200 K for 4.5 ps, cooled it to 1400 K in 9 ps and then to 100 K, and relaxed it. r²SCAN at 500 eV (PAW, Γ point, dipole correction) then relaxed it for up to 12 steps, towards 0.12 eV/Å. Atoms tagged 0 stayed where the potentials put them, and those tagged 2 moved as one body. The undoped stacks' and crystalline oxides' values were calculated beforehand in the DFT code, with the same PAW files. A threshold shift is the vacuum step of a blank, which is the same stack with a layer of HfO₂, less this stack's.", "check_against_measurements": "This method missed its check: for six elements, differences between mean shifts were 0.32 V off, where 0.25 was allowed and predicting no change gives 0.44. That supports a large change's direction, and not its size. The other quantities are unchecked.", "limits": "There is no silicon channel, gate metal or fixed charge, and the layer was put at the interface by hand. The potentials have no explicit long-range electrostatics. PET-MAD's energies favour large dipoles more than r²SCAN's do, so it probably exaggerates differences between layers. The slab's free faces can set its gap. The melt's height is fixed by an assumed volume for each oxide, which the added thickness mostly repeats.", "note": "This is one small glass. Its step scatters from glass to glass by 0.6 to 1.2 V, depending on the layer, so only the mean of many is a prediction. A state's shares are as the DFT code divides it among the atoms, and another division would give other shares.", "zero_of_the_shifts": "The blank only adds HfO₂ to HfO₂, which should shift nothing, yet its vacuum step lies 0.26 ± 0.05 V from that of the stack with no layer, for an unknown cause. So the zero of these shifts is unsure by about that much, and those from the blank were mostly more negative than the measured ones. This layer's mean shift is negative from the blank and positive from the stack with no layer, so the calculation doesn't show which way it moves a threshold.", "threshold_shift_of_all_cells_V": {"mean": -0.23, "standard_error": 0.079, "cells": 127, "mean_from_the_stack_with_no_layer": 0.039}, "r2SCAN": {"vacuum_step_hafnia_less_silica_eV": -2.258, "slab_gap_eV": 3.344, "highest_filled_state_shares": {"O": 0.95, "Si": 0.04, "Hf": 0.0, "B": 0.0, "Mg": 0.01}, "lowest_empty_state_shares": {"O": 0.39, "Si": 0.0, "Hf": 0.61, "B": 0.0, "Mg": 0.0}, "threshold_shift_V": 0.968, "largest_force_left_eV_per_angstrom": 0.083, "dopants": {"B": {"effective_coordination_number": 2.93, "oxygen_bond_angstrom": 1.366, "share_of_its_oxygens_on_Si": 0.4, "share_of_its_oxygens_on_Hf": 0.2}, "Mg": {"effective_coordination_number": 3.72, "oxygen_bond_angstrom": 2.011, "share_of_its_oxygens_on_Si": 0.21, "share_of_its_oxygens_on_Hf": 0.57}}, "Si_O_Si_bridges": 43, "oxygens_on_one_Si": 10, "O_O_bonds": 0}, "structure_from_the_learned_potentials": {"cell_angstrom": [10.5, 10.5, 29.0], "elements": "O Si O Si O O O Si Si Si Si O O O O O O O Si O O O O O O O O Si Si O O O Si Si Si Si O O O O O Si O Si Si O O Si O O O Si Si Si O O Si O O O O O O O O O O Si Si O O Si O O O Hf Hf O O O O Hf Hf O O Hf O O O Hf Hf O Hf O O O O O O Hf Hf Hf O Hf Hf O O O O O O O O O Hf Hf Hf O O O O Hf Hf O O O Hf O O Hf O Hf Hf O Hf O O O O Hf O O O O B O O O Mg Mg O O Mg O Mg B O O B B O O", "tags": "000111001000100001110011001000101100001100001110000111111100111110111110122111221122221221111121112222111211111111122221222222111121212122122222111111111111111111", "positions_angstrom": [[5.39, 8.342, 6.132], [2.246, 3.444, 6.216], [2.34, 6.485, 8.2], [3.632, 9.082, 11.17], [9.042, 5.401, 10.761], [8.218, 2.045, 9.791], [1.194, 2.421, 5.499], [0.856, 8.887, 6.715], [7.617, 5.629, 10.055], [4.861, 2.137, 6.831], [2.404, 6.354, 6.571], [0.125, 1.775, 7.824], [9.674, 10.442, 10.803], [1.341, 10.381, 6.277], [5.27, 7.155, 8.448], [6.27, 3.005, 6.843], [5.158, 4.375, 8.691], [3.33, 3.91, 10.383], [2.208, 1.23, 11.375], [1.923, 3.469, 16.624], [3.773, 2.955, 5.924], [7.704, 4.504, 8.727], [10.404, 8.511, 12.35], [4.154, 3.096, 17.96], [3.962, 6.274, 6.202], [1.108, 8.76, 8.312], [5.104, 8.645, 10.64], [6.443, 4.4, 7.696], [5.823, 9.786, 6.746], [7.312, 9.922, 6.157], [7.331, 2.539, 12.244], [1.628, 7.661, 5.976], [3.304, 4.096, 17.014], [7.109, 4.113, 12.617], [0.986, 2.712, 8.804], [5.941, 8.342, 9.304], [6.418, 5.698, 6.704], [5.719, 9.681, 8.375], [3.394, 0.186, 10.955], [2.526, 8.166, 10.38], [4.353, 1.982, 8.382], [0.433, 1.247, 6.32], [5.031, 0.62, 6.273], [8.786, 10.09, 6.71], [10.272, 10.138, 12.282], [9.527, 0.108, 13.637], [3.681, 8.847, 12.794], [1.553, 7.498, 9.214], [9.752, 8.802, 6.447], [9.444, 0.815, 5.858], [1.853, 4.984, 5.881], [2.642, 4.119, 11.899], [0.095, 5.14, 10.477], [6.943, 1.84, 10.845], [1.217, 0.329, 12.269], [3.309, 5.092, 12.936], [5.611, 3.55, 15.172], [5.498, 2.442, 10.547], [0.121, 3.906, 9.451], [8.699, 10.322, 8.325], [7.094, 0.19, 10.673], [7.261, 7.269, 9.763], [3.232, 5.421, 18.023], [0.45, 6.609, 9.898], [1.566, 1.76, 9.977], [2.088, 3.343, 7.815], [1.095, 4.686, 11.657], [8.516, 0.426, 9.806], [4.488, 3.177, 9.525], [6.698, 5.02, 11.305], [5.944, 4.244, 13.736], [5.295, 6.881, 6.846], [2.74, 7.164, 15.851], [7.752, 0.527, 23.497], [7.424, 9.277, 21.684], [4.755, 5.819, 19.368], [7.463, 0.136, 18.169], [0.585, 7.485, 19.805], [10.193, 0.532, 23.446], [4.896, 9.283, 21.488], [0.578, 6.096, 17.573], [10.081, 2.444, 19.372], [1.062, 4.027, 21.973], [2.501, 4.026, 23.499], [4.942, 7.531, 23.446], [8.898, 5.777, 23.073], [7.713, 7.56, 16.192], [7.752, 4.027, 23.501], [2.175, 2.277, 21.685], [9.779, 10.138, 15.572], [7.162, 7.482, 18.147], [3.597, 0.536, 15.93], [7.506, 4.034, 18.045], [8.769, 4.008, 19.805], [2.502, 0.526, 23.499], [4.29, 4.453, 15.708], [5.263, 1.982, 14.967], [0.879, 0.691, 19.861], [7.424, 2.278, 21.686], [3.647, 5.776, 23.074], [3.648, 9.275, 23.073], [6.312, 4.028, 21.974], [0.912, 4.006, 19.788], [10.211, 5.584, 19.39], [0.03, 9.432, 19.143], [2.174, 9.277, 21.684], [6.809, 2.089, 18.261], [6.018, 7.489, 19.878], [9.237, 0.679, 18.758], [10.106, 8.137, 14.69], [3.749, 0.604, 18.958], [5.906, 4.04, 19.84], [7.877, 10.362, 16.205], [3.624, 7.577, 19.164], [5.081, 2.116, 19.349], [1.061, 0.527, 21.973], [8.898, 2.277, 23.074], [10.193, 4.032, 23.443], [10.147, 2.284, 21.489], [8.642, 6.024, 18.103], [7.753, 7.527, 23.498], [1.062, 7.527, 21.971], [8.897, 9.277, 23.073], [2.502, 7.525, 23.497], [10.146, 9.286, 21.487], [10.146, 5.786, 21.487], [4.561, 9.354, 19.366], [10.22, 8.711, 17.095], [8.38, 8.854, 18.942], [2.189, 7.34, 17.625], [2.174, 5.775, 21.684], [9.644, 6.87, 16.31], [6.312, 7.527, 21.973], [6.138, 0.294, 19.856], [6.311, 0.526, 21.972], [6.101, 5.727, 17.943], [7.425, 5.776, 21.687], [10.193, 7.532, 23.444], [9.425, 3.261, 17.577], [3.647, 2.276, 23.075], [4.897, 2.283, 21.49], [4.942, 4.031, 23.446], [4.943, 0.528, 23.445], [4.896, 5.786, 21.489], [4.572, 0.78, 15.094], [0.446, 1.025, 16.285], [9.893, 5.164, 15.157], [5.874, 9.144, 17.716], [6.37, 8.965, 15.553], [3.806, 6.231, 14.427], [1.892, 9.325, 18.164], [5.115, 7.857, 14.425], [0.17, 3.094, 16.089], [8.504, 4.445, 13.381], [2.31, 0.614, 17.301], [4.593, 8.948, 13.822], [6.855, 3.785, 16.171], [9.725, 6.416, 13.122], [9.383, 5.33, 13.884], [10.104, 7.691, 13.378], [2.566, 2.51, 12.316], [5.133, 10.182, 14.321]]}, "structure_after_r2SCAN": {"cell_angstrom": [10.5, 10.5, 29.0], "elements": "O Si O Si O O O Si Si Si Si O O O O O O O Si O O O O O O O O Si Si O O O Si Si Si Si O O O O O Si O Si Si O O Si O O O Si Si Si O O Si O O O O O O O O O O Si Si O O Si O O O Hf Hf O O O O Hf Hf O O Hf O O O Hf Hf O Hf O O O O O O Hf Hf Hf O Hf Hf O O O O O O O O O Hf Hf Hf O O O O Hf Hf O O O Hf O O Hf O Hf Hf O Hf O O O O Hf O O O O B O O O Mg Mg O O Mg O Mg B O O B B O O", "tags": "000111001000100001110011001000101100001100001110000111111100111110111110122111221122221221111121112222111211111111122221222222111121212122122222111111111111111111", "positions_angstrom": [[5.39, 8.342, 6.132], [2.246, 3.444, 6.216], [2.34, 6.485, 8.2], [3.619, 9.066, 11.14], [9.024, 5.411, 10.719], [8.152, 2.042, 9.752], [1.194, 2.421, 5.499], [0.856, 8.887, 6.715], [7.606, 5.64, 10.016], [4.861, 2.137, 6.831], [2.404, 6.354, 6.571], [0.125, 1.775, 7.824], [9.675, 10.466, 10.749], [1.341, 10.381, 6.277], [5.27, 7.155, 8.448], [6.27, 3.005, 6.843], [5.158, 4.375, 8.691], [3.277, 3.897, 10.327], [2.2, 1.21, 11.356], [1.83, 3.323, 16.382], [3.773, 2.955, 5.924], [7.704, 4.504, 8.727], [10.432, 8.478, 12.232], [4.046, 2.903, 17.746], [3.962, 6.274, 6.202], [1.108, 8.76, 8.312], [5.104, 8.642, 10.644], [6.443, 4.4, 7.696], [5.823, 9.786, 6.746], [7.312, 9.922, 6.157], [7.294, 2.496, 12.209], [1.628, 7.661, 5.976], [3.205, 3.922, 16.815], [7.054, 4.079, 12.514], [0.986, 2.712, 8.804], [5.941, 8.342, 9.304], [6.418, 5.698, 6.704], [5.719, 9.681, 8.375], [3.394, 0.172, 10.958], [2.526, 8.162, 10.356], [4.353, 1.982, 8.382], [0.433, 1.247, 6.32], [5.031, 0.62, 6.273], [8.786, 10.09, 6.71], [10.269, 10.104, 12.203], [9.464, 0.02, 13.539], [3.591, 8.77, 12.747], [1.553, 7.498, 9.214], [9.752, 8.802, 6.447], [9.444, 0.815, 5.858], [1.853, 4.984, 5.881], [2.611, 4.088, 11.845], [0.079, 5.134, 10.473], [6.891, 1.806, 10.812], [1.197, 0.326, 12.258], [3.301, 5.072, 12.844], [5.523, 3.442, 14.987], [5.448, 2.43, 10.553], [0.121, 3.906, 9.451], [8.699, 10.322, 8.325], [7.085, 0.162, 10.663], [7.264, 7.285, 9.755], [3.117, 5.224, 17.847], [0.469, 6.599, 9.918], [1.558, 1.742, 9.965], [2.088, 3.343, 7.815], [1.049, 4.63, 11.664], [8.491, 0.437, 9.784], [4.468, 3.178, 9.506], [6.662, 5.008, 11.226], [5.873, 4.219, 13.608], [5.295, 6.881, 6.846], [2.662, 7.044, 15.714], [7.619, 0.312, 23.27], [7.291, 9.062, 21.456], [4.664, 5.621, 19.148], [7.36, -0.06, 17.983], [0.486, 7.27, 19.586], [10.06, 0.317, 23.219], [4.762, 9.069, 21.26], [0.479, 5.901, 17.37], [9.988, 2.233, 19.136], [0.928, 3.812, 21.745], [2.368, 3.811, 23.271], [4.809, 7.317, 23.218], [8.765, 5.563, 22.845], [7.655, 7.402, 15.983], [7.619, 3.812, 23.274], [2.042, 2.062, 21.457], [9.705, 9.999, 15.444], [7.063, 7.293, 17.922], [3.528, 0.436, 15.743], [7.402, 3.851, 17.842], [8.663, 3.781, 19.597], [2.369, 0.312, 23.271], [4.218, 4.33, 15.556], [5.155, 1.893, 14.731], [0.77, 0.497, 19.648], [7.291, 2.064, 21.458], [3.513, 5.562, 22.846], [3.514, 9.061, 22.845], [6.178, 3.814, 21.746], [0.812, 3.789, 19.568], [10.109, 5.361, 19.158], [-0.07, 9.233, 18.947], [2.041, 9.062, 21.457], [6.716, 1.893, 18.059], [5.922, 7.283, 19.655], [9.143, 0.477, 18.523], [10.081, 8.05, 14.553], [3.649, 0.424, 18.749], [5.799, 3.843, 19.617], [7.793, 10.201, 16.031], [3.537, 7.372, 18.977], [4.981, 1.924, 19.122], [0.928, 0.313, 21.746], [8.765, 2.063, 22.847], [10.06, 3.818, 23.215], [10.014, 2.07, 21.261], [8.54, 5.837, 17.899], [7.62, 7.312, 23.27], [0.929, 7.313, 21.743], [8.764, 9.062, 22.846], [2.369, 7.311, 23.269], [10.013, 9.072, 21.259], [10.012, 5.571, 21.26], [4.436, 9.162, 19.135], [10.162, 8.534, 16.939], [8.281, 8.654, 18.737], [2.086, 7.155, 17.477], [2.041, 5.561, 21.456], [9.578, 6.717, 16.123], [6.178, 7.313, 21.745], [6.017, 0.085, 19.639], [6.178, 0.312, 21.744], [5.998, 5.538, 17.717], [7.292, 5.562, 21.459], [10.06, 7.318, 23.216], [9.342, 3.112, 17.365], [3.514, 2.062, 22.847], [4.764, 2.068, 21.262], [4.809, 3.817, 23.218], [4.81, 0.314, 23.217], [4.762, 5.571, 21.261], [4.506, 0.68, 14.911], [0.374, 0.873, 16.167], [9.909, 5.049, 14.963], [5.78, 8.954, 17.501], [6.357, 8.845, 15.364], [3.783, 6.158, 14.327], [1.839, 9.141, 18.009], [5.069, 7.748, 14.313], [0.076, 2.966, 15.867], [8.449, 4.424, 13.25], [2.228, 0.435, 17.102], [4.536, 8.846, 13.734], [6.784, 3.602, 15.977], [9.733, 6.365, 12.972], [9.381, 5.264, 13.708], [10.11, 7.637, 13.235], [2.579, 2.487, 12.287], [5.105, 10.074, 14.19]]}, "run_times": ["melt and quench of 2 cells with the learned potential PET-MAD, 64 runs (162 atoms): 2,674 to 4,575 s each on 4 vCPUs (AMD EPYC, Intel Xeon).", "r²SCAN relaxation, 128 runs (162 atoms): 99 to 1,332 s each on 16 vCPUs (AMD EPYC, Intel Xeon).", "HSE06 single point, 4 runs (162 atoms): 365 to 832 s each on 16 vCPUs (AMD EPYC, Intel Xeon)."]}